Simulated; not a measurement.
{"formula": "Na3CrH7", "space_group": "Cm", "property": "altermagnetism and spin splitting", "method": {"name": "r²SCAN", "program": "dft", "known_error": "Its classing of a given order agreed with a second analysis for all 137 antiferromagnets in our tests, so it is as sure as the calculated order and structure."}, "notes": ["The remaining notes are on the crystal's structure and ground state.", "r²SCAN can choose the wrong magnetic order, or give one to a crystal that really has none."], "caution": "The crystal's structure or ground state is in some doubt; see the notes after the results.", "values": {"is_altermagnet": false, "largest_spin_moment_within_a_sphere_μB": 1.46}, "structure": {"cell": {"a": 7.519, "b": 7.734, "c": 5.337, "beta": 133.93}, "sites": [["Na", "2a", 0, 0, 0], ["Na", "4b", 0.0214, 0.2566, 0.5096], ["Cr", "2a", 0.5173, 0, 0.9888], ["H", "2a", 0.259, 0, 0.9118], ["H", "2a", 0.3348, 0, 0.5474], ["H", "2a", 0.7008, 0, 0.4322], ["H", "4b", 0.2159, 0.3818, 0.0313], ["H", "4b", 0.4514, 0.2071, 0.9722]], "relaxed_in": "r²SCAN", "starting_structure": "a calculated one from the Alexandria database"}, "ground_state": {"method": "r²SCAN", "program": "dft", "energy_above_hull_meV_per_atom": 34, "magnetic_order": "antiferromagnetic"}, "notes_on_the_results": {"notes": ["In the calculated order, spins are parallel out to 5.34 Å, and opposed in all of the Cr–Cr pairs at 5.39 Å and in none at 5.42 Å. The real crystal's pattern can be another.", "It isn't an altermagnet, since a translation takes one spin's atoms to the other's, which makes the two spins' bands the same at every k-point. None of the orders that were searched is one.", "The remaining notes are on the crystal's structure and ground state.", "Another structure of this formula, one built by analogy with a form of Na₃RuH₇, in space group P4_2/mnm, lies 18 meV per atom below the crystal.", "Without a U, the gap in r²SCAN of a compound with moments on an open d shell can be several times too narrow."]}}